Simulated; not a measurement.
{"formula": "La2Al3Ge4", "space_group": "Cmce", "property": "optical response and colour of a metal", "method": {"name": "r²SCAN", "program": "dft", "known_error": "In our tests on 21 metals, its reflectance near 633 nm missed the measured one by 4 percentage points in the median, but by 19 to 28 in copper, TiN and AuAl₂, and in an earlier test by 38 in VN."}, "notes": ["The spectrum is that of independent particles, without local fields or spin–orbit coupling. The free electrons' damping isn't calculated, but taken as 0.1 eV. The transitions between bands are smeared by 0.1 eV, and their lifetimes, which would smooth peaks and dips, are left out.", "A reflectance is a flat surface's at normal incidence, and the colour is that of its mirror reflection in daylight. They and ε are means over polarisations. The film is free-standing and has that mean ε, and the sunlight is AM1.5G. The sphere is far smaller than the wavelength, and a value for a range is a mean over photon energy.", "r²SCAN misplaces the f levels of La, so the transitions from or to them are unreliable.", "The lowest plasmon is taken as the first energy at which ε₁ rises through zero with an ε₂ under 2, or under 5 if that zero is sharp. The strongest peak of energy loss can lie far higher. Over 8 eV ε₁ often grazes zero, so the plasmon can be many eV wide, and another zero could have counted. Its energy hasn't been tested against measurement."], "structure": {"cell": {"a": 6.177, "b": 15.17, "c": 8.002}, "sites": [["La", "8f", 0, 0.1136, 0.4169], ["Al", "4a", 0, 0, 0], ["Al", "8e", 0.25, 0.2843, 0.25], ["Ge", "8e", 0.25, 0.4505, 0.25], ["Ge", "8f", 0, 0.1878, 0.053]], "relaxed_in": "r²SCAN", "starting_structure": "a calculated one from the Materials Project"}, "values": {"unscreened_plasma_energy_of_free_electrons_eV": 3.28, "least_unscreened_plasma_energy_over_polarisations_eV": 1.91, "polarisation_of_plasmon_and_onset": "along a", "lowest_plasmon_eV": 14.72, "interband_onset_eV": null, "reflectance_percent": {"450 nm": 62, "550 nm": 60, "633 nm": 61, "650 nm": 61}, "permittivity_at_633_nm": {"ε1": 1.0, "ε2": 34}, "interband_ε2": {"0.5 eV": 37, "0.75 eV": 32, "1 eV": 41, "1.25 eV": 44, "1.5 eV": 41, "2 eV": 33, "3 eV": 21, "5 eV": 8.4}, "colour_CIELAB": {"L*": 82, "a*": 1, "b*": -1, "C*": 2}, "sunlight_absorbed_by_an_opaque_piece_percent": 38, "daylight_through_a_10_nm_film_percent": 14, "width_of_hyperbolic_range_eV": 0.0, "absorption_of_a_small_sphere_in_water_um2_per_um3": {"400 to 700 nm": 9.6, "700 to 1350 nm": 3.1}, "mean_interband_ε2_from_800_to_2500_nm": 39}, "ground_state": {"method": "r²SCAN", "program": "dft", "energy_above_hull_meV_per_atom": 41, "magnetic_order": "none"}, "notes_on_the_results": {"notes": ["The free electrons' plasma energy is 3.28 eV (4.7 along a, 1.9 along b and 2.5 along c). The plasmon is given for light polarised along a, where the crystal conducts best. That polarisation's ε₁ first rises through zero at 0.96 eV, but with an ε₂ of 37 that is too damped to count as a plasmon. The lowest zero that is sharp, or has little loss, is the plasmon at 14.72 eV.", "Up to 8 eV, the mean ε₂ of the transitions between bands has a local peak of 44 at 1.3 eV. For light polarised along a, the ε₂ of the transitions between bands is already over 1 at 0.3 eV, the lowest energy that is looked at, so no onset is given. A clear window, in which it stays under 1 just above the plasmon, is looked for only where the plasmon lies under 5 eV.", "At 633 nm, by axis, ε is 1.2 + 26i along a, 6.5 + 40i along b and −4.6 + 35i along c. Depending on the polarisation, it reflects 57% along a, 62% along b and 65% along c, a contrast of 8 points.", "The absorption of a small sphere of it in water has no strong, clear peak between 0.5 and 5 eV, but rises to 56 μm² per μm³ by 5 eV. The sphere's plasmon needs ε₁ near −3.5 and a small ε₂.", "From 1.17 eV to 2.60 eV, ε₁ is negative for one polarisation and positive for another, and that is the widest of several such stretches. But to count as hyperbolic it has to be larger in size than ε₂ in both, and no such range is 0.05 eV wide. Within that stretch it comes nearest at 1.48 eV, where ε is −6.3 + 31i along a, 23 + 37i along b and 6.8 + 58i along c."]}, "run_times": {"this_property": ["r²SCAN single point with independent-particle optics (18 atoms, 160 k-points, 155 empty bands): 86 min on 16 vCPUs (AMD EPYC)."]}}